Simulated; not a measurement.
{"formula": "Al8SiO14", "space_group": "Pmc2_1", "property": "surface energy and band edges", "of": {"face": "(0 0 1)", "terminations": ["O, with Al at 0.92 Å and O at 2.06 Å beneath it as cut", "O, with Al at 0.93 Å, Al at 1.59 Å, O at 1.74 Å, O at 1.97 Å, O at 2.29 Å, Al at 2.78 Å, AlO2 at 3.83 Å, AlO at 5.41 Å, O at 5.64 Å, Al at 6.43 Å, O at 7.03 Å, O at 7.32 Å, O at 7.59 Å, Si at 7.73 Å, Al at 8.40 Å and O at 9.23 Å beneath it as cut"]}, "method": {"name": "r²SCAN on a slab", "program": "dft"}, "notes": ["The cut parts a slightly buckled plane of atoms, and a face that ends in the whole plane can have very different values.", "The cut breaks 8.9 Al–O (1.77 to 1.88 Å) bonds per nm², for the two new faces together.", "The slab's two sides differ, so its energy and stress are their means, and any pair of numbers is in the order of the terminations.", "The slab is bare and stoichiometric. A learned potential (PET-OMat) chose its cut.", "The remaining notes are on the crystal's structure and ground state.", "The gap in r²SCAN is typically 20 to 30% too narrow, by our tests."], "caution": "Some of these results are doubtful; see the notes after them.", "values": {"mean_surface_energy_J_per_m2": null, "ionisation_energy_eV": null, "electron_affinity_eV": null}, "structure": {"cell": {"a": 2.938, "b": 7.688, "c": 22.99}, "sites": [["Al", "2a", 0, -0.003, 0], ["Al", "2a", 0, 0.0632, 0.1306], ["Al", "2a", 0, 0.1047, 0.7964], ["Al", "2a", 0, 0.4414, 0.6987], ["Al", "2a", 0, 0.4845, 0.825], ["Al", "2b", 0.5, 0.2684, 0.5858], ["Al", "2b", 0.5, 0.2302, 0.2442], ["Al", "2b", 0.5, 0.2459, 0.9108], ["Si", "2a", 0, 0.3737, 0.0292], ["O", "2a", 0, 0.1611, 0.8708], ["O", "2a", 0, 0.1587, 0.1964], ["O", "2a", 0, 0.2028, 0.5352], ["O", "2a", 0, 0.1802, 0.0597], ["O", "2a", 0, 0.3202, 0.7657], ["O", "2a", 0, 0.3447, 0.6295], ["O", "2a", 0, 0.3165, 0.2896], ["O", "2a", 0, 0.3426, 0.9605], ["O", "2b", 0.5, 0.0059, 0.2797], ["O", "2b", 0.5, 0.0523, 0.6199], ["O", "2b", 0.5, 0.0488, 0.964], ["O", "2b", 0.5, 0.4492, 0.8653], ["O", "2b", 0.5, 0.4409, 0.2008], ["O", "2b", 0.5, 0.4699, 0.0471]], "relaxed_in": "r²SCAN", "starting_structure": "a calculated one from the Materials Project", "slab": {"atoms": 92, "thickness_A": 46.0, "surface_cell": {"a": 2.94, "b": 7.69, "gamma": 90.0}}}, "ground_state": {"method": "r²SCAN", "program": "dft", "energy_above_hull_meV_per_atom": 104, "magnetic_order": "none"}, "notes_on_the_results": {"notes": ["As cut, the slab has an electric field inside, from a polar cut or from charge that passes between its sides, and it wasn't relaxed. Another termination of this face needn't have one. Such a field tilts a slab's levels, and makes its energy depend on its thickness. So its figures are unreliable, and none is given as a value."], "on_the_method": {"known_error": "None applies, since it gives no value."}}, "run_times": {"this_property": ["The learned potential PET-OMat, first guess at the structure, which DFT may not use (46 atoms): 15 s on 4 vCPUs (AMD EPYC).", "The learned potential PET-OMat, screening and relaxations of candidate slabs, 8 runs: from 10 s (at most 128 atoms) to 16 min (at most 200 atoms, 7 faces) on 16 vCPUs, summing to 51 min.", "r²SCAN single point, 24 runs: from 12 s (46 atoms, 35 k-points) to 23 min (230 atoms, 38 k-points, cell with vacuum) on 16 vCPUs (AMD EPYC), summing to 83 min.", "r²SCAN single point, 2 runs (46 atoms, 28 k-points): 38 to 40 s each on 4 vCPUs (AMD EPYC).", "r²SCAN single point, 2 runs: 6 s (46 atoms, 513 k-points) and 8 s (92 atoms, 240 k-points) on one H100 GPU.", "r²SCAN single point (46 atoms, 418 k-points): 8.0 min on 4 vCPUs (Intel Xeon Platinum 8488C).", "r²SCAN relaxation in a fixed cell, 3 runs (cell with vacuum): from 38 s (92 atoms, 6 k-points, 5 steps) to 9.8 min (138 atoms, 26 k-points, 19 steps) on 16 vCPUs (AMD EPYC), summing to 12 min.", "r²SCAN single point with band energies (138 atoms, 57 k-points, bands at 19 k-points, cell with vacuum): 4.9 min on 16 vCPUs (AMD EPYC).", "r²SCAN single point with band energies (46 atoms, 21 k-points, bands at 1 k-point): 25 s on 4 vCPUs (AMD EPYC).", "HSE06 single point (46 atoms, 21 k-points): 29 s on 16 vCPUs (AMD EPYC).", "Together these used 41 vCPU-hours and 14 s of an H100.", "These runs were for 8 cuts of its faces together."]}}